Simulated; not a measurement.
{"formula": "Mg3Sn2O7", "space_group": "Cmc2_1", "property": "Seebeck coefficient against doping and temperature", "of": {"carriers": "electrons"}, "method": {"name": "Boltzmann equation at a constant relaxation time, on HSE06's bands with spin–orbit coupling, as our own script fitted them to its levels and r²SCAN's", "program": "The DFT code and BoltzTraP2 26.3.1", "known_error": "In our only tests with gaps over 1 eV in r²SCAN, on three oxides and TiCoSb, whose gaps reach 2.2 eV, it fell short of all 14 measured coefficients, typically by a third. Our checks add no k-points between the lines that a note describes, so a value can occasionally be off by several times what they show, above all where many bands cross near an edge, as in a supercell."}, "notes": ["Each mass is that of one parabolic band with as many electrons and the same conductivity or Seebeck coefficient.", "The values without an axis are for grains of all orientations side by side.", "While one sign of carrier conducts, the coefficient depends on how the relaxation time changes with energy, and not on its length. The second set of values has scattering in proportion to the density of states, which in doped crystals missed measurements by more, nearly always falling short, and sometimes had the wrong sign.", "The highest power factor is sought among the dopings of 10¹⁷ to 10²¹ per cm³ that give the coefficient the carriers' own sign, and leave the Fermi level within 0.5 eV of the gap.", "Doping only moves the Fermi level in the static crystal's bands, which is crude at 10²¹ per cm³. Phonon drag and polarons are left out, and whether the crystal can be so doped or so heated isn't calculated.", "The remaining notes are on the crystal's structure and ground state.", "The gap in r²SCAN is typically 20 to 30% too narrow, by our tests."], "caution": "Some of these results are doubtful; see the notes after them.", "values": {"net_doping_per_cm3": [1e+18, 1e+19, 1e+20, 1e+21], "seebeck_coefficient_microvolt_per_K": {"300 K": [-348, -164, -46, null], "600 K": [-438, -246, -89, null], "900 K": [-492, -297, -124, null]}, "seebeck_coefficient_with_scattering_by_density_of_states_microvolt_per_K": {"300 K": [-303, -125, -27, null], "600 K": [-390, -200, -56, null], "900 K": [-441, -247, -83, null]}, "seebeck_coefficient_by_axis_microvolt_per_K": {"a": {"300 K": [-348, -164, -46, null], "600 K": [-438, -245, -87, null], "900 K": [-491, -295, -122, null]}, "b": {"300 K": [-348, -164, -47, null], "600 K": [-439, -246, -89, null], "900 K": [-493, -298, -126, null]}, "c": {"300 K": [-348, -164, -47, null], "600 K": [-439, -246, -89, null], "900 K": [-493, -298, -126, null]}}, "conductivity_over_relaxation_time_1e18_per_ohm_m_s": {"300 K": [0.086, 0.85, 7.8, null], "600 K": [0.083, 0.82, 7.7, null], "900 K": [0.08, 0.79, 7.5, null]}, "conductivity_over_relaxation_time_by_axis_1e18_per_ohm_m_s": {"a": {"300 K": [0.087, 0.86, 7.8, null], "600 K": [0.084, 0.83, 7.7, null], "900 K": [0.081, 0.8, 7.5, null]}, "b": {"300 K": [0.086, 0.85, 7.9, null], "600 K": [0.084, 0.83, 7.8, null], "900 K": [0.081, 0.8, 7.6, null]}, "c": {"300 K": [0.083, 0.82, 7.6, null], "600 K": [0.08, 0.8, 7.5, null], "900 K": [0.078, 0.77, 7.4, null]}}, "fermi_level_above_the_conduction_band_bottom_eV": {"300 K": [-0.04, 0.04, 0.23, null], "600 K": [-0.13, 0.0, 0.22, null], "900 K": [-0.25, -0.06, 0.2, null]}, "conductivity_mass_in_electron_masses": {"300 K": [0.33, 0.33, 0.36, null], "600 K": [0.34, 0.34, 0.37, null], "900 K": [0.35, 0.36, 0.38, null]}, "seebeck_mass_in_electron_masses": {"300 K": [0.32, 0.32, 0.34, null], "600 K": [0.33, 0.33, 0.34, null], "900 K": [0.33, 0.33, 0.34, null]}, "highest_power_factor_over_relaxation_time_1e10_W_per_m_K2_s": {"300 K": 2.3, "600 K": 6.5, "900 K": 12}, "doping_at_that_power_factor_per_cm3": {"300 K": 2e+19, "600 K": 5e+19, "900 K": 8e+19}, "seebeck_coefficient_at_that_power_factor_microvolt_per_K": {"300 K": -135, "600 K": -132, "900 K": -136}, "gap_of_these_bands_eV": 4.24}, "structure": {"cell": {"a": 18.393, "b": 5.312, "c": 5.421}, "sites": [["Mg", "4a", 0, 0.2394, 0], ["Mg", "8b", 0.2002, 0.2651, 0.0958], ["Sn", "8b", 0.1054, 0.2523, 0.5374], ["O", "4a", 0, 0.1225, 0.625], ["O", "8b", 0.077, 0.411, 0.2026], ["O", "8b", 0.1371, 0.0691, 0.8491], ["O", "8b", 0.2075, 0.3806, 0.4626]], "relaxed_in": "r²SCAN", "starting_structure": "a calculated one from the Alexandria database"}, "ground_state": {"method": "r²SCAN", "program": "dft", "energy_above_hull_meV_per_atom": 70, "magnetic_order": "none"}, "notes_on_the_results": {"notes": ["The bands are r²SCAN's, corrected by a fit to HSE06's own levels at 48 k-points. Near the edges the fit misses a point that is left out of it by about 7 meV, on average.", "The bands have a gap of 4.24 eV, against a gap of 3.28 eV in r²SCAN with spin–orbit coupling.", "Within 0.3 eV of their bottom, the conduction bands have minima at Γ (one valley).", "The sums count the calculated bands' states within 1.2 eV of the band edges, with BoltzTraP2's limit on the Fermi function's argument (fd._FD_XMAX) set to 60. For the second set, our script finds the mean squared velocity at each energy in bins of 0.005 meV, on up to eight randomly shifted k-meshes.", "BoltzTraP2 interpolated the bands from 357 k-points that symmetry leaves distinct, and misses further points near the edges by about 1 meV. The crystal's lattice planes lie up to 9.2 Å apart, so each k-point near a band edge was put on a line of 12 across the zone, at right angles to those planes. As a check, the sums were repeated with lines of half as many, and with a Fourier series that is smoother from one line to the next, each time with other random shifts. That changes the given tables of Seebeck coefficients and conductivities by 1% or less, with a coefficient's size taken as at least 86 μV/K and at most 500.", "A null Seebeck coefficient at one doping is where the Fermi level would lie over 0.5 eV beyond the gap, which wasn't calculated."]}, "run_times": {"this_property": ["r²SCAN+SOC single point with band energies, 6 runs (24 atoms, 36 k-points): from 17 s (bands at 18 k-points) to 93 s (bands at 19 k-points) on 16 vCPUs, summing to 3.6 min.", "Gaussian-process model of a hybrid's correction to the bands, 4 runs: 1 to 4 s each on 4 vCPUs (AMD EPYC), summing to 9 s.", "HSE06+SOC single point with band energies, 6 runs (24 atoms, 15 k-points, light settings): from 66 s (bands at 9 k-points) to 3.6 min (bands at 6 k-points) on 32 vCPUs, summing to 12 min.", "r²SCAN+SOC single point with band energies, 4 runs (24 atoms, 36 k-points, bands at 63 k-points): 65 s to 2.6 min each on 16 vCPUs (Intel Xeon), summing to 6.9 min.", "BoltzTraP2, band interpolation and Boltzmann transport, 3 runs (24 atoms, 38 bands): from 43 s (357 irreducible k-points) to 58 s (257 irreducible k-points) on 4 vCPUs (AMD EPYC), summing to 2.4 min.", "BoltzTraP2, band interpolation and search for valleys (24 atoms, 38 bands, 111 irreducible k-points): 4 s on 4 vCPUs (AMD EPYC).", "Together these used 9.3 vCPU-hours."]}}